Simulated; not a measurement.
{"formula": "CuNiSbS3", "space_group": "P2_12_12_1", "property": "point defect", "of": {"defect": "S vacancy", "site": ["S", "4a", 0.2146, 0.1253, 0.9094]}, "method": {"name": "HSE06 supercell at one k-point, with the atoms held where r²SCAN left them after a search in PBEsol, and corrected for its size", "program": "VASP 6.6.1, with our DFT code for the band gap and the permittivities, and pydefect 0.10.1 for the correction", "known_error": "Seven anion vacancies' levels were 0.5 eV from measured ones on average."}, "notes": ["The remaining notes are on the crystal's structure and ground state.", "r²SCAN puts Cu's and Ag's filled d levels too high, so such a compound's gap is typically 0.6 to 1.1 eV too narrow, and can close."], "caution": "Some of these results are doubtful; see the notes after them.", "structure": {"cell": {"a": 4.907, "b": 7.44, "c": 12.326}, "sites": [["Cu", "4a", 0.0201, 0.1209, 0.4366], ["Ni", "4a", 0.0081, 0.6291, 0.7488], ["Sb", "4a", 0.0458, 0.1275, 0.1331], ["S", "4a", 0.2146, 0.1253, 0.9094], ["S", "4a", 0.223, 0.6296, 0.9075], ["S", "4a", 0.2191, 0.3768, 0.7045]], "relaxed_in": "r²SCAN", "starting_structure": "a calculated one from the Materials Project"}, "values": {"host_band_gap_eV": 1.42, "stable_charges": [1, 0], "further_charges_may_be_stable": true, "transition_levels": [{"charges": "+1/0", "above_valence_band_eV": 0.31, "below_conduction_band_eV": 1.11}]}, "ground_state": {"method": "r²SCAN", "program": "our DFT code", "energy_above_hull_meV_per_atom": 0, "magnetic_order": "none"}, "notes_on_the_results": {"notes": ["Charges from +2 to 0 were calculated, in a supercell of 96 atoms whose images lie 12.3 Å apart. There, at one mean-value k-point, away from Γ, VASP relaxed nine defect structures with PBEsol, and then, with r²SCAN, the best at each charge that the defect held. A relaxation stops, often at its first step in the second functional, once it is predicted to gain under 4 meV more in the first or 8 meV in the second, and that gain is counted. One that runs out of steps may have up to 50 meV left. The size correction (after Kumagai and Oba) uses a static permittivity of 22 to 29 by axis, from our DFT code's perturbation theory with r²SCAN. That functional gives this crystal a direct gap of only 0.50 eV, so the permittivity is a rough one, from a coarse k-mesh that avoids the points of high symmetry. Of three sites it is on the one that is lowest at a charge of +2, by 0.12 and 0.16 eV in PBEsol. Its other charges were started only there, and on another site its levels may differ.", "VASP then ran HSE06 on two of the defect's structures and on the perfect cell, with the atoms held. Those are the states that were stable in r²SCAN or might become so, and the hybrid hasn't tested any other charge. The valence-band top is the perfect cell's highest level, moved by r²SCAN's step from its k-point to the true top, and the gap of 1.4 eV is HSE06's by our DFT code. These values leave out spin–orbit coupling, which narrows the ground state's gap by 0.02 eV.", "As the Fermi level rises through the gap, the defect's charge seems to go from +1 to 0. (+1/0) lies 0.31 eV above the valence-band top and 1.11 eV below the conduction-band bottom. No negative state was found to be stable in the gap.", "Counting from the valence-band top, the study from r²SCAN's energies, in the same gap, has (+1/0) at 0.44 eV.", "At a charge of +1, with one unpaired electron and 81% of the atoms' spin on one Ni, its nearest Ni (at first 2.24 Å away) moves about 0.2 Å outwards, its nearest Cu (at first 2.27 Å away) moves about 0.7 Å outwards, and its nearest Sb (at first 2.51 Å away) moves about 0.4 Å outwards. At a charge of 0, its nearest Ni (at first 2.24 Å away) moves about 0.1 Å outwards, its nearest Cu (at first 2.27 Å away) moves about 0.65 Å outwards, and its nearest Sb (at first 2.51 Å away) moves about 0.8 Å inwards.", "No run was made at a negative charge, since the search stops where PBEsol shows no level of the defect's own for more electrons, so such a state isn't ruled out.", "The study in r²SCAN has these doubts, which the hybrid hasn't tested. A separate search, for the crystal's doping limits, found this defect lower, with a formation energy at the valence-band top of 3.31 eV at a charge of −2, though perhaps on another site. So a stable charge or a level may be missing or wrong here."]}, "run_times": {"this_property": ["Our DFT code, r²SCAN single point (24 atoms, 24 k-points): 29 s on 4 vCPUs (AMD EPYC).", "Our DFT code, HSE06 single point with band energies (24 atoms, 54 k-points, bands at 5 k-points): 7.3 min on 32 vCPUs (AMD EPYC).", "Our DFT code, r²SCAN single point with band energies (24 atoms, 48 k-points, bands at 4 k-points): 46 s on 4 vCPUs (AMD EPYC).", "Our DFT code, r²SCAN DFPT permittivity and Born charges with their ground state (24 atoms, 30 k-points): 20 min on 16 vCPUs (AMD EPYC).", "Our DFT code, r²SCAN DFPT Γ-point phonons with their ground state (24 atoms, 30 k-points): 3.2 h on 16 vCPUs (AMD EPYC).", "pydefect, finite-size charge corrections, 9 runs: 2 to 3 s each on 4 vCPUs, summing to 22 s.", "Its runs, timed or not, include those on the perfect crystal, and the semilocal search for the defect's structures."]}}